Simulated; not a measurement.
{"formula": "C4H5N2O3P", "space_group": "P2_1/c", "property": "electric field gradients and quadrupole couplings", "method": {"name": "r²SCAN+rVV10", "program": "dft", "known_error": "In our tests on 74 crystals, 83 quadrupole couplings of various elements lay typically 10% from the measured ones, and within 25% four times in five, though small ones can be far off."}, "notes": ["The gradients are for atoms at rest. Vzz is the tensor's principal value of largest size. A coupling is the size of eQVzz/h, for the isotope's tabulated quadrupole moment Q (Stone, IAEA, INDC(NDS)-0833, 2021). A site's number counts its element's sites in the structure's order.", "Our tests had no ²H, and no ¹⁴N in a molecule. Where water or a CH₃, NH₃ or NH₄ group turns, a measured coupling is an average, and can be far smaller.", "The remaining notes are on the crystal's structure and ground state.", "In a crystal of molecules, the gap in r²SCAN+rVV10 was typically 35 to 45% narrower than by G₀W₀ in our tests."], "caution": "Some of these results are doubtful; see the notes after them.", "values": {"sites": {"C1": {"Vzz_1e21_V_per_m2": 3.45, "asymmetry": 0.82}, "C2": {"Vzz_1e21_V_per_m2": 2.62, "asymmetry": 0.66}, "C3": {"Vzz_1e21_V_per_m2": 3.42, "asymmetry": 0.63}, "C4": {"Vzz_1e21_V_per_m2": 3.64, "asymmetry": 0.71}, "H1": {"Vzz_1e21_V_per_m2": 2.74, "asymmetry": 0.06, "isotope": "2H", "quadrupole_coupling_size_MHz": 0.189, "highest_NQR_line_MHz": 0.145}, "H2": {"Vzz_1e21_V_per_m2": 1.19, "asymmetry": 0.16, "isotope": "2H", "quadrupole_coupling_size_MHz": 0.082, "highest_NQR_line_MHz": 0.065}, "H3": {"Vzz_1e21_V_per_m2": 2.75, "asymmetry": 0.07, "isotope": "2H", "quadrupole_coupling_size_MHz": 0.19, "highest_NQR_line_MHz": 0.146}, "H4": {"Vzz_1e21_V_per_m2": 2.12, "asymmetry": 0.12, "isotope": "2H", "quadrupole_coupling_size_MHz": 0.147, "highest_NQR_line_MHz": 0.114}, "H5": {"Vzz_1e21_V_per_m2": 2.7, "asymmetry": 0.09, "isotope": "2H", "quadrupole_coupling_size_MHz": 0.187, "highest_NQR_line_MHz": 0.144}, "P": {"Vzz_1e21_V_per_m2": -2.69, "asymmetry": 0.81}, "O1": {"Vzz_1e21_V_per_m2": 10.2, "asymmetry": 0.64, "isotope": "17O", "quadrupole_coupling_size_MHz": 6.31, "highest_NQR_line_MHz": 1.77}, "O2": {"Vzz_1e21_V_per_m2": 10.3, "asymmetry": 0.78, "isotope": "17O", "quadrupole_coupling_size_MHz": 6.4, "highest_NQR_line_MHz": 1.75}, "O3": {"Vzz_1e21_V_per_m2": 7.87, "asymmetry": 0.17, "isotope": "17O", "quadrupole_coupling_size_MHz": 4.87, "highest_NQR_line_MHz": 1.45}, "N1": {"Vzz_1e21_V_per_m2": -11.0, "asymmetry": 0.49, "Vzz_axis": "at 58° to its shortest bond (to C)", "isotope": "14N", "quadrupole_coupling_size_MHz": 5.42, "highest_NQR_line_MHz": 4.73}, "N2": {"Vzz_1e21_V_per_m2": -8.12, "asymmetry": 0.42, "Vzz_axis": "towards a neighbouring H", "isotope": "14N", "quadrupole_coupling_size_MHz": 4.01, "highest_NQR_line_MHz": 3.43}}}, "structure": {"cell": {"a": 7.648, "b": 11.237, "c": 7.143, "beta": 90.06}, "sites": [["C", "4e", -0.0028, 0.1884, 0.2844], ["C", "4e", 0.0493, 0.6927, 0.7359], ["C", "4e", 0.2264, 0.1353, 0.846], ["C", "4e", 0.2731, 0.2459, 0.3727], ["H", "4e", 0.0928, 0.6157, 0.241], ["H", "4e", 0.2123, 0.037, 0.3903], ["H", "4e", 0.3207, 0.0649, 0.8692], ["H", "4e", 0.3545, 0.6515, 0.5038], ["H", "4e", 0.4024, 0.2203, 0.4201], ["P", "4e", 0.271, 0.6482, 0.7933], ["O", "4e", 0.2602, 0.5471, 0.9382], ["O", "4e", 0.3443, 0.591, 0.6101], ["O", "4e", 0.3716, 0.7459, 0.3578], ["N", "4e", 0.0656, 0.1045, 0.7947], ["N", "4e", 0.1582, 0.1591, 0.3416]], "relaxed_in": "r²SCAN+rVV10", "starting_structure": "a measured one from the Crystallography Open Database"}, "ground_state": {"method": "r²SCAN+rVV10", "program": "dft", "energy_above_hull_meV_per_atom": 256, "magnetic_order": "none"}, "notes_on_the_results": {"notes": ["By Löwdin's projections, N1's p orbital along the axis of Vzz holds 1.63 electrons, and the two across it 1.10 each on average; N2's p orbital along the axis of Vzz holds 1.52 electrons, and the two across it 1.16 each on average. These counts move charge from anions to cations, so they compare only between sites with like neighbours, and to about 0.03 electron. They can explain a change of tens of percent in a gradient, but no smaller one.", "Where the asymmetry is near 1, Vzz's sign and axis say little.", "The remaining notes are on the crystal's structure and ground state.", "Its volume ends 6% smaller than in the measured structure from which it began. The calculation leaves out thermal and zero-point expansion."]}, "run_times": {"this_property": ["r²SCAN+rVV10 single point with electric field gradients (60 atoms, 72 k-points): 12 s on 16 vCPUs (AMD EPYC).", "r²SCAN+rVV10 single point (60 atoms, 72 k-points): 24 s on 16 vCPUs (AMD EPYC).", "Together these used 9.6 vCPU-minutes."]}}